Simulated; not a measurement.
{"formula": "TlPdCl6", "space_group": "C2/m", "property": "magnetic ground state among collinear orders", "method": {"name": "r²SCAN+rVV10", "program": "dft", "known_error": "On insulators without a U in our tests, it told rightly whether a magnet has a net moment or is an antiferromagnet in 124 of 135, missed measured ordered moments by 0.4 μB on average, and gave an order to 9 of 22 that really have none. Its competing phases and elements may have used any of our builds. Put on one zero, their energies agreed within 0.13 meV per atom in nine of ten, but about one magnetic run in fifty ended in another state."}, "notes": ["The moments are spins alone, and a site's is that within a sphere whose radius is about 0.4 of its atom's shortest bond.", "A label such as Cl1 counts that element's sites, in the structure's order.", "The values with spin–orbit coupling rest on a further run, with no atom moved and the spins started along c. All the others leave it out.", "Without a U, the gap in r²SCAN+rVV10 of a compound with moments on an open d shell can be several times too narrow."], "caution": "Some of these results are doubtful; see the notes after them.", "structure": {"cell": {"a": 6.301, "b": 10.39, "c": 6.27, "beta": 107.84}, "sites": [["Tl", "2a", 0, 0, 0], ["Pd", "2d", 0, 0.5, 0.5], ["Cl", "4i", 0.2438, 0, 0.7429], ["Cl", "8j", 0.2141, 0.3393, 0.7262]], "relaxed_in": "r²SCAN+rVV10", "starting_structure": "a calculated one from the Alexandria database"}, "values": {"magnetic_order": "antiferromagnetic", "kind_of_order_is_decided_in_this_method": false, "net_moment_μB_per_formula_unit": 0.0, "site_moments_μB": {"Tl": [0.04, -0.04], "Pd": [0.47, -0.47], "Cl1": [0.07, -0.07], "Cl2": [0.05, -0.05]}, "with_spin_orbit": {"sizes_of_spin_moments_μB": {"Pd": 0.47}}, "without_it_on_the_same_k_points": {"sizes_of_spin_moments_μB": {"Pd": 0.47}}, "list_of_orders": [{"order": "the ground state's order (spins opposed in half of the Pd–Pd pairs at 6.08 Å, none at 6.27 Å and none at 6.30 Å)", "energy_meV_per_magnetic_atom": -0.4}, {"order": "spins opposed in all of the Pd–Pd pairs at 6.08 Å, none at 6.27 Å and none at 6.30 Å", "energy_meV_per_magnetic_atom": -0.2}, {"order": "parallel spins", "energy_meV_per_magnetic_atom": 0}, {"order": "spins opposed in half of the Pd–Pd pairs at 6.08 Å, all at 6.27 Å and all at 6.30 Å", "energy_meV_per_magnetic_atom": 9.7}]}, "ground_state": {"method": "r²SCAN+rVV10", "program": "dft", "energy_above_hull_meV_per_atom": 60}, "notes_on_the_results": {"notes": ["By their coarse meshes of k-points, the list's energies can be several meV off.", "The magnetic order is undecided, since the lowest states are too close to rank with confidence. One of them has a net moment of 1.0 μB per formula unit, and the values are for another. Spins are opposed in half of the Pd–Pd pairs at 6.08 Å and in none at 6.27 Å. The spins form (010) layers 5.2 Å apart, two up and two down. With its spins parallel, the net moment is 1.00 μB per formula unit, which counts the spin outside the spheres too.", "This is the lowest state found from 13 collinear starts. The list's distances and energies, per Pd, are from rougher runs with fewer k-points, on the structure relaxed from parallel spins. With the full k-points, and relaxed only where that promised a gain, this state lies 0.3 meV per Pd below parallel spins. Relaxing this order promised next to no gain, so its structure is the one to which the parallel start relaxed. The gap depends on the order: in r²SCAN+rVV10 and on the same k-points, another state, with a net moment of 1.0 μB per formula unit, has a gap that is 0.06 eV narrower. The list leaves out further states, from +15.1 up.", "The ground state's band edges weren't searched for again with spin–orbit coupling, so its gap with that may be too wide."]}}